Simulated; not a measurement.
{"material": "R-3m PtCoO₂(11-20) on Pa-3 PdSb₂(100)", "family": "joints between two conductors", "design": {"substrate": "PdSb2", "film": "PtCoO2", "fit": 1}, "method": "One abrupt interface between two stoichiometric slabs in vacuum, at 0 K, with the film strained to the substrate. Indices are on the axes of each space group's standard setting. Each crystal was relaxed beforehand in r²SCAN+rVV10 in VASP. The learned potential PET-MAD ranked its faces and endings, and with D3 chose the arrangement, and but for magnetic metals and some other magnets set the film's thinning and inner displacements and each slab's far face, which DFT holds as they are. r²SCAN+rVV10 in our DFT code (PAW, 480 eV, dipole correction) relaxed up to 6 Å on each side of the interface, and the same atoms of each slab alone, for up to three pairs of endings. The values are those of the pair with the highest work of separation less the cost of its two cuts, which is the potential's less what the bare slabs gain in DFT.", "check_against_measurements": {"summary": "The works were compared with published values for 30 pairs. The 6 pairs of solid elements, whose values rest on estimated surface energies, were 0.27 J/m² off (root mean square), but the 24 of a metal on a carbide, nitride or boride, mostly measured as liquid drops and then raised by 28% (the median by which the solid metals' calculated surface energies exceed their liquids' measured surface tensions), were 1.3 J/m² too high on average, and their differences hardly beat predicting none (1.15 against 1.26 J/m²). The work functions of 41 faces, nearly all of elements, were 0.31 eV off, and 0.11 eV too low on average. Works between other compounds, and the distance, are unchecked. About a fifth of the library was added after this comparison: most of its magnets, ordered alloys and semimetals, every crystal of over 24 atoms, and those with Pr, Nd or a noble gas.", "properties": {"work of separation": {"bar": "missed, with an error in a change of 1.18 J/m², against a bar of 0.45 and 1.44 for predicting no change", "least_change_taken_as_resolved": "1.45 J/m²"}, "contact potential": {"bar": "missed, with an error in a change of 0.41 eV, against a bar of 0.30 and 0.82 for predicting no change", "least_change_taken_as_resolved": "0.45 eV"}}}, "warnings": ["Nothing tests how far the two crystals would react in time, or whether this interface could be grown. Other faces, endings or oxygen contents can give very different values."], "substrate": {"formula": "PdSb2", "space_group": "Pa-3", "lattice_lengths_A": [6.495, 6.495, 6.495], "face": "(100)", "cells_in_the_ending": 1, "outer_planes_before_relaxing": "Sb₂, Pd₂ at 0.8 Å, Sb₂ at 1.6 Å", "on_the_relaxed_bare_face": "each element's outermost atom lies at a depth of 0.0 Å for Sb and 0.9 Å for Pd", "bare_work_function_eV": 4.64}, "film": {"formula": "PtCoO2", "space_group": "R-3m", "lattice_lengths_A": [2.815, 2.815, 17.819], "face": "(11-20)", "cells_in_the_ending": 1, "outer_planes_before_relaxing": "PtCoO₂, PtCoO₂ at 1.4 Å, PtCoO₂ at 2.8 Å", "on_the_relaxed_bare_face": "each element's outermost atom lies at a depth of 0.0 Å for O, 0.1 Å for Co and 0.2 Å for Pt", "note": "The lattice lengths are the unstrained crystal's, and the bare levels the strained film's.", "bare_work_function_eV": 4.81}, "fit": "3 cells of PtCoO₂(11-20) on 2 of PdSb₂(100), with [2-201] along [010], in 84.4 Å² and 156 atoms; the film is strained by +1.4% and −4.2% in the plane and +1.0% along its normal", "values": {"work_of_separation_J_per_m2": 1.47, "shortest_distance_across_A": 2.27, "contact_potential_eV": 0.16}, "standard_errors": {}, "definitions": {"work_of_separation_J_per_m2": "The energy to part the interface into two relaxed slabs, with the film still strained.", "shortest_distance_across_A": "The shortest distance between an atom of the substrate and one of the film.", "contact_potential_eV": "The film's work function less the substrate's, on the bare faces that join."}, "search": ["the learned potential PET-MAD, with D3's dispersion, relaxed 32 placings, and has a work of separation of 1.66 J/m² for this one", "PdSb₂ ends, before relaxing and in one cell of its face, in Sb₂, Pd₂ at 0.8 Å, Sb₂ at 1.6 Å", "PtCoO₂ ends, before relaxing and in one cell of its face, in PtCoO₂, PtCoO₂ at 1.4 Å, PtCoO₂ at 2.8 Å"], "other_endings": [], "bonding": "shortest distance across 2.27 Å (O–Sb, the film's atom first); contacts within 1.17 times their covalent radii and 0.7 Å of both atoms' shortest: O–Sb 1.2 per nm² at 2.27 Å, Co–Sb 4.7 per nm² at 2.39–2.64 Å, Pt–Sb 4.7 per nm² at 2.59–3.18 Å, Co–Pd 2.4 per nm² at 2.69–3.07 Å, Pt–Pd 2.4 per nm² at 2.89–3.12 Å", "structure": {"cell_A": [[6.495, 0.0, 0.0], [0.0, 12.99, 0.0], [0.0, 0.0, 38.4]], "symbols": "Sb Sb Pd Pd Sb Sb Sb Sb Pd Pd Sb Sb Sb Sb Pd Pd Sb Sb Sb Sb Pd Pd Sb Sb Sb Sb Pd Pd Sb Sb Sb Sb Pd Pd Sb Sb Sb Sb Pd Pd Sb Sb Sb Sb Pd Pd Sb Sb Co Pt O O Co Pt O O Co Pt O O Co Pt O O Co Pt O O Co Pt O O Co Pt O O Co Pt O O Co Pt O O Co Pt O O Co Pt O O Co Pt O O Co Pt O O Co Pt O O Co Pt O O Co Pt O O Co Pt O O Co Pt O O Co Pt O O Co Pt O O Co Pt O O Co Pt O O Co Pt O O Co Pt O O Co Pt O O Co Pt O O Co Pt O O", "substrate_atoms": 48, "positions_from_the_learned_potential_A": [[4.18, 4.78, 7.12], [5.55, 1.54, 7.13], [6.45, 3.81, 8.09], [3.29, 0.56, 8.09], [2.4, 2.99, 8.49], [0.84, 6.24, 8.49], [4.14, 5.63, 10.19], [5.6, 2.38, 10.2], [0.02, 0.02, 11.04], [3.22, 3.26, 11.04], [2.43, 0.82, 11.83], [0.82, 4.07, 11.83], [4.06, 4.02, 13.46], [5.71, 0.79, 13.51], [6.47, 3.23, 14.29], [3.29, 0.0, 14.33], [2.4, 2.39, 15.07], [0.83, 5.67, 14.94], [4.17, 5.55, 16.57], [5.64, 2.39, 16.77], [0.14, 0.05, 17.56], [3.17, 3.24, 17.44], [2.64, 0.94, 18.57], [0.72, 4.35, 18.13], [4.18, 11.28, 7.12], [5.55, 8.03, 7.13], [6.45, 10.31, 8.09], [3.29, 7.06, 8.09], [2.4, 9.48, 8.49], [0.84, 12.73, 8.49], [4.14, 12.13, 10.19], [5.6, 8.88, 10.2], [0.02, 6.51, 11.04], [3.22, 9.76, 11.04], [2.43, 7.32, 11.83], [0.82, 10.56, 11.83], [4.1, 10.62, 13.45], [5.66, 7.38, 13.43], [0.01, 9.78, 14.29], [3.27, 6.46, 14.2], [2.42, 8.9, 14.94], [0.88, 12.18, 15.19], [4.16, 12.19, 16.89], [5.65, 9.02, 16.73], [6.48, 6.65, 17.3], [3.25, 9.71, 17.32], [2.43, 7.26, 17.85], [0.98, 10.5, 18.29], [1.1, 12.31, 31.24], [2.19, 3.65, 31.1], [3.87, 4.61, 31.27], [0.5, 2.69, 31.28], [0.03, 1.49, 29.94], [3.27, 1.49, 29.89], [2.79, 6.82, 29.88], [1.59, 0.49, 29.89], [1.11, 12.32, 28.46], [2.19, 3.66, 28.41], [3.88, 4.68, 28.46], [0.5, 2.63, 28.46], [0.03, 1.49, 27.05], [3.27, 1.49, 27.03], [2.8, 6.84, 27.05], [1.59, 0.47, 27.05], [1.11, 12.32, 25.64], [2.19, 3.66, 25.64], [3.88, 4.67, 25.64], [0.5, 2.64, 25.64], [0.03, 1.5, 24.23], [3.28, 1.5, 24.23], [2.8, 6.84, 24.22], [1.59, 0.48, 24.24], [1.11, 12.32, 22.83], [2.2, 3.66, 22.84], [3.88, 4.69, 22.78], [0.51, 2.64, 22.82], [0.03, 1.49, 21.37], [3.29, 1.5, 21.45], [2.79, 6.87, 21.35], [1.59, 0.49, 21.45], [1.13, 12.33, 19.97], [2.28, 3.66, 20.11], [3.95, 4.67, 19.92], [0.55, 2.64, 20.06], [5.43, 3.65, 31.24], [0.02, 7.98, 31.1], [1.71, 8.94, 31.27], [4.83, 7.02, 31.28], [4.36, 5.82, 29.94], [1.11, 5.82, 29.89], [0.63, 11.15, 29.88], [5.92, 4.82, 29.89], [5.44, 3.66, 28.46], [0.03, 7.99, 28.41], [1.71, 9.01, 28.46], [4.83, 6.96, 28.46], [4.36, 5.82, 27.05], [1.11, 5.82, 27.03], [0.63, 11.17, 27.05], [5.92, 4.8, 27.05], [5.44, 3.66, 25.64], [0.03, 7.99, 25.64], [1.71, 9.0, 25.64], [4.83, 6.97, 25.64], [4.36, 5.82, 24.21], [1.11, 5.82, 24.23], [0.63, 11.17, 24.24], [5.92, 4.8, 24.22], [5.44, 3.67, 22.78], [0.03, 7.98, 22.83], [1.71, 9.01, 22.83], [4.83, 6.96, 22.79], [4.36, 5.84, 21.3], [1.11, 5.85, 21.39], [0.63, 11.19, 21.42], [5.93, 4.82, 21.36], [5.52, 3.69, 19.93], [6.46, 8.02, 20.05], [1.67, 9.07, 20.02], [4.79, 7.05, 19.95], [3.27, 7.98, 31.24], [4.35, 12.31, 31.1], [6.04, 0.28, 31.27], [2.67, 11.35, 31.28], [2.19, 10.15, 29.94], [5.44, 10.15, 29.89], [4.96, 2.49, 29.88], [3.75, 9.15, 29.89], [3.27, 7.99, 28.46], [4.36, 12.32, 28.41], [6.04, 0.35, 28.46], [2.67, 11.29, 28.46], [2.19, 10.15, 27.05], [5.44, 10.15, 27.03], [4.96, 2.51, 27.05], [3.75, 9.13, 27.05], [3.27, 7.99, 25.64], [4.36, 12.32, 25.64], [6.04, 0.34, 25.64], [2.67, 11.3, 25.64], [2.19, 10.15, 24.23], [5.44, 10.14, 24.24], [4.96, 2.52, 24.21], [3.75, 9.12, 24.23], [3.27, 7.99, 22.8], [4.36, 12.31, 22.87], [6.04, 0.35, 22.83], [2.67, 11.31, 22.85], [2.19, 10.18, 21.41], [5.44, 10.18, 21.45], [4.96, 2.51, 21.38], [3.76, 9.18, 21.43], [3.27, 8.07, 19.95], [4.37, 12.33, 20.09], [6.06, 0.33, 19.96], [2.7, 11.31, 20.07]], "relaxed_positions_A": [[4.18, 4.78, 7.12], [5.55, 1.54, 7.13], [6.45, 3.81, 8.09], [3.29, 0.56, 8.09], [2.4, 2.99, 8.49], [0.84, 6.24, 8.49], [4.14, 5.63, 10.19], [5.6, 2.38, 10.2], [0.02, 0.02, 11.04], [3.22, 3.26, 11.04], [2.43, 0.82, 11.83], [0.82, 4.07, 11.83], [4.06, 3.98, 13.44], [5.71, 0.75, 13.49], [6.47, 3.18, 14.27], [3.28, -0.04, 14.3], [2.42, 2.35, 15.06], [0.84, 5.59, 14.95], [4.18, 5.57, 16.58], [5.66, 2.37, 16.73], [0.09, 0.02, 17.55], [3.24, 3.22, 17.45], [2.69, 0.94, 18.6], [0.78, 4.29, 18.08], [4.18, 11.28, 7.12], [5.55, 8.03, 7.13], [6.45, 10.31, 8.09], [3.29, 7.06, 8.09], [2.4, 9.48, 8.49], [0.84, 12.73, 8.49], [4.14, 12.13, 10.19], [5.6, 8.88, 10.2], [0.02, 6.51, 11.04], [3.22, 9.76, 11.04], [2.43, 7.32, 11.83], [0.82, 10.56, 11.83], [4.11, 10.55, 13.47], [5.67, 7.3, 13.45], [0.04, 9.72, 14.29], [3.28, 6.41, 14.2], [2.45, 8.82, 14.96], [0.86, 12.11, 15.16], [4.12, 12.18, 16.8], [5.77, 9.01, 16.79], [6.5, 6.6, 17.32], [3.37, 9.7, 17.32], [2.44, 7.27, 17.86], [1.14, 10.54, 18.29], [1.08, 12.34, 31.27], [2.16, 3.68, 31.13], [3.85, 4.64, 31.3], [0.48, 2.72, 31.3], [0.0, 1.52, 29.96], [3.25, 1.52, 29.92], [2.77, 6.85, 29.91], [1.56, 0.52, 29.91], [1.08, 12.35, 28.49], [2.16, 3.69, 28.43], [3.85, 4.71, 28.48], [0.48, 2.66, 28.49], [0.0, 1.52, 27.08], [3.25, 1.52, 27.05], [2.77, 6.87, 27.07], [1.56, 0.5, 27.07], [1.08, 12.35, 25.66], [2.17, 3.69, 25.67], [3.85, 4.7, 25.66], [0.48, 2.68, 25.66], [0.0, 1.53, 24.24], [3.25, 1.53, 24.24], [2.77, 6.87, 24.24], [1.56, 0.51, 24.25], [1.08, 12.36, 22.84], [2.17, 3.7, 22.85], [3.86, 4.72, 22.8], [0.48, 2.67, 22.83], [0.0, 1.52, 21.37], [3.26, 1.53, 21.46], [2.77, 6.91, 21.35], [1.56, 0.52, 21.45], [1.1, 12.37, 19.96], [2.25, 3.69, 20.12], [3.92, 4.72, 19.92], [0.52, 2.68, 20.05], [5.41, 3.68, 31.27], [-0.0, 8.01, 31.13], [1.68, 8.97, 31.3], [4.81, 7.05, 31.3], [4.33, 5.85, 29.96], [1.08, 5.85, 29.92], [0.6, 11.18, 29.91], [5.89, 4.85, 29.91], [5.41, 3.69, 28.49], [0.0, 8.02, 28.43], [1.69, 9.04, 28.48], [4.81, 6.99, 28.49], [4.33, 5.85, 27.08], [1.08, 5.85, 27.05], [0.61, 11.2, 27.07], [5.89, 4.83, 27.07], [5.41, 3.69, 25.66], [0.0, 8.02, 25.67], [1.69, 9.03, 25.66], [4.81, 7.0, 25.66], [4.33, 5.85, 24.22], [1.09, 5.85, 24.24], [0.6, 11.2, 24.25], [5.89, 4.83, 24.23], [5.42, 3.7, 22.79], [-0.0, 8.01, 22.85], [1.68, 9.04, 22.84], [4.8, 7.0, 22.81], [4.33, 5.88, 21.31], [1.09, 5.89, 21.39], [0.6, 11.22, 21.42], [5.9, 4.86, 21.37], [5.49, 3.73, 19.93], [6.41, 8.05, 20.07], [1.62, 9.13, 20.0], [4.77, 7.06, 19.94], [3.24, 8.01, 31.27], [4.33, 12.34, 31.13], [6.01, 0.31, 31.3], [2.64, 11.38, 31.3], [2.17, 10.18, 29.96], [5.41, 10.18, 29.92], [4.93, 2.52, 29.91], [3.73, 9.18, 29.91], [3.25, 8.02, 28.49], [4.33, 12.35, 28.43], [6.02, 0.38, 28.48], [2.64, 11.32, 28.49], [2.17, 10.18, 27.08], [5.41, 10.18, 27.05], [4.94, 2.54, 27.07], [3.73, 9.16, 27.07], [3.25, 8.02, 25.66], [4.33, 12.35, 25.67], [6.02, 0.37, 25.66], [2.64, 11.33, 25.66], [2.17, 10.18, 24.25], [5.42, 10.17, 24.26], [4.94, 2.55, 24.23], [3.73, 9.16, 24.25], [3.25, 8.02, 22.81], [4.34, 12.34, 22.88], [6.02, 0.38, 22.83], [2.65, 11.33, 22.86], [2.16, 10.21, 21.42], [5.4, 10.22, 21.45], [4.94, 2.55, 21.38], [3.73, 9.21, 21.44], [3.25, 8.11, 19.94], [4.36, 12.35, 20.1], [6.04, 0.37, 19.96], [2.68, 11.34, 20.07]], "largest_force_eV_per_A": 0.044}, "run_times": ["structure search with the learned potential PET-MAD and D3 (156 atoms): 222 s on 16 vCPUs (Intel Xeon).", "r²SCAN+rVV10 relaxation of a slab in our DFT code, 3 runs (48 to 156 atoms): 170 to 2,318 s each on 16 vCPUs (Intel Xeon).", "r²SCAN+rVV10 single point of a slab in our DFT code (156 atoms): 483 s on 60 vCPUs (Intel Xeon).", "r²SCAN+rVV10 single point of a slab in our DFT code, 2 runs (48 to 108 atoms): 69 to 429 s each on 16 vCPUs (AMD EPYC, Intel Xeon)."]}